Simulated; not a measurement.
{"formula": "MnSn(BO3)2", "space_group": "R-3", "property": "surface energy and band edges", "of": {"face": "(0 1 -1 2)", "termination": "half a plane of B2O2, with 2 O at 0.99 Å beneath it as cut"}, "method": {"name": "r²SCAN+U (U = 1.7 eV on Mn) on a slab, with HSE06 for the band edges that are marked so", "program": "dft", "known_error": "Magnets with a gap are untested, and on ten faces of other crystals ionisation energies were on average 0.8 eV too low in r²SCAN and 0.4 eV off in HSE06, and up to 1.7 and 1.1 too low. No slab in those tests had a U."}, "notes": ["The slab was started in the crystal's magnetic order, and no other was tried at the face.", "The band edges are the crystal's own, and leave out the face's states in the gap.", "The moments are sizes, for each element's outermost atoms, however deep those lie. Each is within a sphere whose radius is about 0.4 of its atom's shortest bond, so a change in that bond at the face changes the value by that alone.", "The cut leaves half of one plane on each side, and a face that ends in a whole plane can have very different values.", "The cut breaks 7.2 B–O (1.38 Å) and 7.2 Mn–O (2.21 Å) bonds per nm², for the two new faces together.", "With a U, the d or f electrons at a face may have several states, and no other was sought.", "The slab is bare and stoichiometric. A learned potential (PET-OMat) chose its cut and starting positions, from which r²SCAN+U relaxed it, with its middle held. A reconstruction may have been missed.", "The values leave out spin–orbit coupling.", "The remaining notes are on the crystal's structure and ground state.", "In our tests on oxides of divalent Mn or Ni, the gap in r²SCAN with a U was mostly too narrow, by up to 1.8 eV.", "r²SCAN+U can choose the wrong magnetic order, or give one to a crystal that really has none."], "caution": "Some of these results are doubtful; see the notes after them.", "structure": {"cell": {"a": 4.784, "c": 15.337}, "sites": [["Mn", "3a", 0, 0, 0], ["Sn", "3b", 0, 0, 0.5], ["B", "6c", 0, 0, 0.2449], ["O", "18f", 0.0132, 0.2941, 0.2459]], "relaxed_in": "r²SCAN+U (U = 1.7 eV on Mn)", "starting_structure": "a measured one from the Crystallography Open Database", "slab": {"atoms": 60, "thickness_A": 21.9, "surface_cell": {"a": 4.78, "b": 5.81, "gamma": 90.0}}}, "values": {"surface_energy_J_per_m2": 0.96, "ionisation_energy_eV": 7.11, "electron_affinity_eV": 3.99, "ionisation_energy_hse06_eV": 7.81, "electron_affinity_hse06_eV": 3.67, "gap_at_face_eV": 2.88, "filled_surface_states_above_valence_top_eV": 0.12, "empty_surface_states_below_conduction_bottom_eV": 0.12, "tensile_surface_stress_averaged_over_directions_N_per_m": 1.0, "outer_atoms_move_out_from_slab_middle_A": {"O": -0.17, "B": -0.58}, "moment_within_spheres_of_topmost_atoms_μB": {"Mn": 4.24}, "their_moment_within_spheres_in_the_crystal_μB": {"Mn": 4.33}}, "ground_state": {"method": "r²SCAN+U", "program": "dft", "energy_above_hull_meV_per_atom": 0, "magnetic_order": "antiferromagnetic"}, "notes_on_the_results": {"notes": ["Relaxing forms new B–O bonds of 1.40 Å in place of severed ones.", "It moves O atoms by up to 1.0 Å, so the values are of a face that has rearranged, and may no longer end as it was cut.", "Another cut of this face gives 0.96 J/m²."]}, "run_times": {"this_property": ["The learned potential PET-OMat, first guess at the structure, which DFT may not use (20 atoms): 10 s on 4 vCPUs (Intel Xeon).", "The learned potential PET-OMat, screening and relaxations of candidate slabs, 4 runs: from 1.8 min (at most 96 atoms, 1 face) to 12 min (at most 200 atoms, 5 faces) on 16 vCPUs (Intel Xeon), summing to 19 min.", "r²SCAN+U relaxation in a fixed cell, 8 runs (spin-polarised, cell with vacuum): from 45 s (40 atoms, 12 k-points, 5 steps) to 2.0 min (60 atoms, 12 k-points, 6 steps) on 16 vCPUs (AMD EPYC), summing to 8.9 min.", "r²SCAN+U single point, 15 runs (spin-polarised): from 11 s (20 atoms, 75 k-points) to 87 s (80 atoms, 15 k-points, cell with vacuum) on 16 vCPUs (AMD EPYC), summing to 10 min.", "r²SCAN+U single point with band energies, 6 runs (spin-polarised): from 7 s (20 atoms, 36 k-points, bands at 1 k-point) to 3.7 min (80 atoms, 15 k-points, bands at 29 k-points, cell with vacuum) on 16 vCPUs (AMD EPYC), summing to 12 min.", "HSE06 single point with band energies (20 atoms, 36 k-points, bands at 3 k-points, spin-polarised): 26 s on 16 vCPUs (AMD EPYC).", "HSE06 single point, 4 runs (spin-polarised, cell with vacuum): from 9.0 min (40 atoms, 9 k-points) to 25 min (60 atoms, 6 k-points) on 16 vCPUs (AMD EPYC), summing to 64 min.", "Together these used 31 vCPU-hours.", "These runs were for 4 cuts of its faces together."]}}